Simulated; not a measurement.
{"series": "CHCCHCHCC* + O* → CCCHCHCC* + OH*, on the clean faces of conductors", "what_changes": "the face", "about": "These values are gathered from the members' own records, and the series may have further members that aren't given here. A pair of members is compared in the methods that have both. The methods disagree on it if two put it in opposite orders, each by more than any stated margin, and it's otherwise too close to tell if one is within that margin. Signs are counted likewise. A percentage is null where the mean size is within the margin. Agreement between methods doesn't show that they're right.", "quantities": [{"quantity": "the reaction's energy, in eV", "methods_and_checks": ["Plane-wave PAW DFT. rev-vdW-DF2 made the structures and vibrations, from starts that learned potentials proposed, and r²SCAN+rVV10, optB88-vdW and RPBE are single points on those structures. optB88-vdW is close kin to rev-vdW-DF2, so their agreement shows little, and RPBE has no dispersion, so it binds large fragments too weakly. A star marks what is adsorbed. Each fragment is alone in its cell on a clean face, where a film that grows is crowded and rough. Energies are electronic, with no zero-point energy unless they say so. Against 9 binding energies of H, O and small molecules on Ru, Rh and Ir, derived from measurements, the mean absolute error was 0.33 eV (29% of the mean size) in rev-vdW-DF2, 0.49 (43%) in r²SCAN+rVV10, 0.33 (29%) in optB88-vdW and 0.29 (25%) in RPBE. In rev-vdW-DF2, all of them were too strong. RPBE's error is mostly that of NH₃ and two alkanes, which it binds too weakly or not at all. In rev-vdW-DF2, 7 differences between them of over 0.2 eV (0.61 on average) were 25% off, and 100% had the right sign. So rev-vdW-DF2 missed our pass mark (0.2 eV and 25%, with differences under 50% off and 85% right in sign). Trends between faces are barely tested. No measured case had a halogen, a precursor or a large ligand, or was on Mo or a compound."], "members": [{"member": "Mo(110)", "rev-vdW-DF2": 1.17, "r²SCAN+rVV10": 1.17, "optB88-vdW": 1.19, "RPBE": 1.19}, {"member": "Mo(111)", "rev-vdW-DF2": 0.4, "r²SCAN+rVV10": 0.37, "optB88-vdW": 0.38, "RPBE": 0.15}, {"member": "Rh(100)", "rev-vdW-DF2": 0.08, "r²SCAN+rVV10": 0.03, "optB88-vdW": 0.11, "RPBE": 0.0}], "agreement": {"margin": 0.05, "all methods but RPBE": {"on_each_member's_sign": {"agree": 2, "disagree": 0, "too_close_to_tell": 1}, "on_each_pair's_order": {"agree": 3, "disagree": 0}}, "all methods": {"on_each_member's_sign": {"agree": 2, "disagree": 0, "too_close_to_tell": 1}, "on_each_pair's_order": {"agree": 3, "disagree": 0}}, "r²SCAN+rVV10 against rev-vdW-DF2": {"on_each_member's_sign": {"agree": 2, "disagree": 0, "too_close_to_tell": 1}, "on_each_pair's_order": {"agree": 3, "disagree": 0}, "mean_difference": -0.0267, "mean_absolute_difference_as_percent_of_the_mean_size": 4.8, "mean_absolute_difference_in_changes_between_members_as_percent_of_their_mean_size": 4.6}, "optB88-vdW against rev-vdW-DF2": {"on_each_member's_sign": {"agree": 3, "disagree": 0}, "on_each_pair's_order": {"agree": 3, "disagree": 0}, "mean_difference": 0.01, "mean_absolute_difference_as_percent_of_the_mean_size": 4.2, "mean_absolute_difference_in_changes_between_members_as_percent_of_their_mean_size": 4.6}, "RPBE against rev-vdW-DF2": {"on_each_member's_sign": {"agree": 2, "disagree": 0, "too_close_to_tell": 1}, "on_each_pair's_order": {"agree": 3, "disagree": 0}, "mean_difference": -0.103, "mean_absolute_difference_as_percent_of_the_mean_size": 21.2, "mean_absolute_difference_in_changes_between_members_as_percent_of_their_mean_size": 24.8}}}, {"quantity": "the barrier, as the rise from the reactants to the highest of them, the top and the products, in eV", "methods_and_checks": ["Plane-wave PAW DFT. rev-vdW-DF2 made the structures and vibrations, from starts that learned potentials proposed, and r²SCAN+rVV10, optB88-vdW and RPBE are single points on those structures. optB88-vdW is close kin to rev-vdW-DF2, so their agreement shows little, and RPBE has no dispersion, so it binds large fragments too weakly. A star marks what is adsorbed. Each fragment is alone in its cell on a clean face, where a film that grows is crowded and rough. Energies are electronic, with no zero-point energy unless they say so. Against 15 barriers of small molecules on Ru, Rh, Ir and NiAl, derived from measurements (three are those of functionals that match molecular beams, one of them RPBE), the mean absolute error was 0.41 eV (46% of the mean size) in rev-vdW-DF2, 0.50 (55%) in r²SCAN+rVV10, 0.35 (39%) in optB88-vdW and 0.16 (18%) in RPBE. On average rev-vdW-DF2 put the 7 from the gas 0.56 eV (77%) too low, the 5 splittings on the surface 0.29 eV (31%) too low and the 3 recombinations 0.28 eV (22%) too high. In rev-vdW-DF2, 29 differences between them of over 0.2 eV (0.87 on average) were 58% off, and 86% had the right sign. So rev-vdW-DF2 missed our pass mark (0.2 eV and 25%, with differences under 50% off and 85% right in sign). RPBE met it. Trends between faces are barely tested. No measured case had a halogen, a precursor or a large ligand, or was on Mo or a silicide."], "members": [{"member": "Mo(110)", "rev-vdW-DF2": 1.85, "r²SCAN+rVV10": 1.94, "optB88-vdW": 1.94, "RPBE": 1.92}, {"member": "Mo(111)", "rev-vdW-DF2": 1.27, "r²SCAN+rVV10": 1.28, "optB88-vdW": 1.31, "RPBE": 1.13}, {"member": "Rh(100)", "rev-vdW-DF2": 1.34, "r²SCAN+rVV10": 1.45, "optB88-vdW": 1.35, "RPBE": 1.29}], "agreement": {"margin": 0.05, "all methods but RPBE": {"on_each_member's_sign": {"agree": 3, "disagree": 0}, "on_each_pair's_order": {"agree": 2, "disagree": 0, "too_close_to_tell": 1}}, "all methods": {"on_each_member's_sign": {"agree": 3, "disagree": 0}, "on_each_pair's_order": {"agree": 2, "disagree": 0, "too_close_to_tell": 1}}, "r²SCAN+rVV10 against rev-vdW-DF2": {"on_each_member's_sign": {"agree": 3, "disagree": 0}, "on_each_pair's_order": {"agree": 3, "disagree": 0}, "mean_difference": 0.07, "mean_absolute_difference_as_percent_of_the_mean_size": 4.7, "mean_absolute_difference_in_changes_between_members_as_percent_of_their_mean_size": 17.2}, "optB88-vdW against rev-vdW-DF2": {"on_each_member's_sign": {"agree": 3, "disagree": 0}, "on_each_pair's_order": {"agree": 2, "disagree": 0, "too_close_to_tell": 1}, "mean_difference": 0.0467, "mean_absolute_difference_as_percent_of_the_mean_size": 3.1, "mean_absolute_difference_in_changes_between_members_as_percent_of_their_mean_size": 13.8}, "RPBE against rev-vdW-DF2": {"on_each_member's_sign": {"agree": 3, "disagree": 0}, "on_each_pair's_order": {"agree": 3, "disagree": 0}, "mean_difference": -0.04, "mean_absolute_difference_as_percent_of_the_mean_size": 5.8, "mean_absolute_difference_in_changes_between_members_as_percent_of_their_mean_size": 36.2}}}]}